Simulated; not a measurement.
{"formula": "Ba3Ag3Ga8", "space_group": "Immm", "property": "optical response and colour of a metal", "method": {"name": "r²SCAN", "program": "dft", "known_error": "In our tests on 21 metals, its reflectance near 633 nm missed the measured one by 4 percentage points in the median, but by 19 to 28 in copper, TiN and AuAl₂, and in an earlier test by 38 in VN."}, "notes": ["The spectrum is that of independent particles, without local fields or spin–orbit coupling. The free electrons' damping isn't calculated, but taken as 0.1 eV. The transitions between bands are smeared by 0.1 eV, and their lifetimes, which would smooth peaks and dips, are left out.", "A reflectance is a flat surface's at normal incidence, and the colour is that of its mirror reflection in daylight. They and ε are means over polarisations. The film is free-standing and has that mean ε, and the sunlight is AM1.5G. The sphere is far smaller than the wavelength, and a value for a range is a mean over photon energy. The dip is the lowest clear local minimum from 390 to 750 nm, and its place is only rough.", "r²SCAN puts the filled d bands of Ag too high, so any transitions from them begin too low, in a true metal by some tenths of an eV.", "The lowest plasmon is taken as the first energy at which ε₁ rises through zero with an ε₂ under 2, or under 5 if that zero is sharp. The strongest peak of energy loss can lie far higher. Over 8 eV ε₁ often grazes zero, so the plasmon can be many eV wide, and another zero could have counted. Its energy hasn't been tested against measurement."], "structure": {"cell": {"a": 4.59, "b": 10.146, "c": 13.774}, "sites": [["Ba", "2a", 0, 0, 0], ["Ba", "4i", 0, 0, 0.3075], ["Ag", "2d", 0.5, 0, 0.5], ["Ag", "4h", 0, 0.2173, 0.5], ["Ga", "8l", 0, 0.2722, 0.1433], ["Ga", "8l", 0, 0.3631, 0.3342]], "relaxed_in": "r²SCAN", "starting_structure": "a calculated one from the Alexandria database"}, "values": {"unscreened_plasma_energy_of_free_electrons_eV": 3.29, "least_unscreened_plasma_energy_over_polarisations_eV": 3.0, "polarisation_of_plasmon_and_onset": "along a", "lowest_plasmon_eV": 11.11, "interband_onset_eV": null, "reflectance_percent": {"450 nm": 61, "550 nm": 57, "633 nm": 55, "650 nm": 55}, "permittivity_at_633_nm": {"ε1": 1.9, "ε2": 24}, "dip_in_reflectance": {"wavelength_nm": 630, "reflectance_percent": 55}, "interband_ε2": {"0.5 eV": 40, "0.75 eV": 35, "1 eV": 27, "1.25 eV": 29, "1.5 eV": 29, "2 eV": 24, "3 eV": 16, "5 eV": 4.5}, "colour_CIELAB": {"L*": 80, "a*": 0, "b*": -4, "C*": 4}, "sunlight_absorbed_by_an_opaque_piece_percent": 41, "daylight_through_a_10_nm_film_percent": 18, "width_of_hyperbolic_range_eV": 0.0, "absorption_of_a_small_sphere_in_water_um2_per_um3": {"400 to 700 nm": 12, "700 to 1350 nm": 4.7}, "mean_interband_ε2_from_800_to_2500_nm": 31}, "ground_state": {"method": "r²SCAN", "program": "dft", "energy_above_hull_meV_per_atom": 83, "magnetic_order": "none"}, "notes_on_the_results": {"notes": ["The free electrons' plasma energy is 3.29 eV (3.6 along a, 3.0 along b and 3.3 along c). The plasmon is given for light polarised along a, where the crystal conducts best. That polarisation's ε₁ first rises through zero at 0.87 eV, but with an ε₂ of 29 that is too damped to count as a plasmon. The lowest zero that is sharp, or has little loss, is the plasmon at 11.11 eV.", "For light polarised along a, the ε₂ of the transitions between bands is already over 1 at 0.3 eV, the lowest energy that is looked at, so no onset is given. A clear window, in which it stays under 1 just above the plasmon, is looked for only where the plasmon lies under 5 eV.", "At 633 nm, depending on the polarisation, it reflects 58% along a, 52% along b and 55% along c, a contrast of 6 points.", "The absorption of a small sphere of it in water has no strong, clear peak between 0.5 and 5 eV, but rises to 117 μm² per μm³ by 5 eV. The sphere's plasmon needs ε₁ near −3.5 and a small ε₂.", "From 1.36 eV to 1.73 eV, ε₁ is negative for one polarisation and positive for another, and that is the widest of several such stretches. But to count as hyperbolic it has to be larger in size than ε₂ in both, and no such range is 0.05 eV wide. Within that stretch it comes nearest at 1.52 eV, where ε is 6.4 + 35i along a, 6.4 + 24i along b and −6.6 + 28i along c."]}, "run_times": {"this_property": ["r²SCAN single point with independent-particle optics (14 atoms, 288 k-points, 144-point k-mesh for the optics, 202 bands, k·p interpolation between the k-points): 2.1 min on 16 vCPUs (Intel Xeon)."]}}